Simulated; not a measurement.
{"formula": "Li2Ba4Cd3P6", "space_group": "Cmcm", "property": "band gap under pressure", "method": {"name": "r²SCAN+rVV10, from cells of slightly less and more volume with the shape and atoms relaxed, at 0 K", "program": "dft", "known_error": "In our tests of r²SCAN on nine mostly stiff crystals without moments, the gap's dE/d ln V was on average 1.0 eV from the measured one and its dE/dP 7 meV per GPa, though a soft crystal's error per GPa can be many times that."}, "caution": "Some of these results are doubtful; see the notes after them.", "values": {"gap_slope_with_pressure_meV_per_GPa": -12.9, "gap_slope_with_log_volume_eV": 0.66, "least_direct_gap_slope_with_log_volume_eV": 0.89, "hydrostatic_bulk_modulus_GPa": 51.1}, "structure": {"cell": {"a": 4.475, "b": 19.804, "c": 16.812}, "sites": [["Li", "4c", 0, 0.0639, 0.25], ["Li", "4c", 0, 0.3514, 0.25], ["Ba", "8f", 0, 0.3282, 0.5683], ["Ba", "8f", 0, 0.4845, 0.1221], ["Cd", "4c", 0, 0.2047, 0.25], ["Cd", "8f", 0, 0.15, 0.6256], ["P", "4c", 0, 0.6214, 0.25], ["P", "4c", 0, 0.9309, 0.25], ["P", "8f", 0, 0.0563, 0.0107], ["P", "8f", 0, 0.2814, 0.1188]], "relaxed_in": "r²SCAN+rVV10", "starting_structure": "a calculated one from the Materials Project"}, "ground_state": {"method": "r²SCAN+rVV10", "program": "dft", "energy_above_hull_meV_per_atom": 0, "band_gap_eV": 0.73, "magnetic_order": "none"}, "notes_on_the_results": {"notes": ["With 2% less and more volume (steps of 0.02 in ln V), and the shape and atoms relaxed, the pressure changes by +1.07 and −0.97 GPa, which is a bulk modulus of 51.1 GPa. Each 1% of volume changes a by 0.27%, b by 0.38% and c by 0.35%.", "The r²SCAN+rVV10 gap changes by −16 meV when squeezed and by +11 meV when stretched, so dE/d ln V is 0.66 eV and dE/dP is −12.9 meV per GPa.", "The least direct gap changes by −19 meV when squeezed and by +16 meV when stretched, so its dE/d ln V is 0.89 eV and its dE/dP is −17.5 meV per GPa.", "A slope of under 1 eV in the volume is within the method's error, so even its sign is unsure.", "The remaining notes are on the crystal's structure and ground state.", "At its size, the gap in r²SCAN+rVV10 is typically 20 to 40% too narrow, by our tests, and can be under half the real one."]}, "run_times": {"this_property": ["r²SCAN+rVV10 relaxation in a fixed cell, 6 runs (30 atoms, 80 k-points): from 35 s (3 steps) to 56 s (5 steps) on 16 vCPUs, summing to 4.5 min.", "r²SCAN+rVV10 single point with band energies, 3 runs (30 atoms, 40 k-points): from 19 s (bands at 21 k-points) to 22 s (bands at 36 k-points) on 16 vCPUs, summing to 62 s.", "Together these used 88 vCPU-minutes."]}}